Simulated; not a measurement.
{"formula": "Na2Al2Si3O10·3H2O", "space_group": "Cc", "property": "elastic stiffness", "method": {"name": "r²SCAN, from the stresses under strains of about 1% with the atoms relaxed, at 0 K", "program": "dft", "known_error": "In our tests of r²SCAN on semiconductors and insulators without moments, the bulk modulus was typically 6% from the measured one (167 crystals), and the shear modulus 4%, mostly too high (57)."}, "notes": ["The constants are the independent ones, in Voigt's notation, with x along a and y in the plane of a and b.", "The first three moduli are a polycrystal's, as Hill's means of Reuss's and Voigt's bounds, and they give the sound speeds and the Debye temperature. The hydrostatic bulk modulus is a single crystal's, in the limit of zero pressure. The minimum conductivity is Cahill's estimate of what vibrations alone would carry in the same solid fully disordered, at high temperature, and isn't the crystal's.", "An elastically stable crystal can still have unstable vibrations.", "The remaining notes are on the crystal's structure and ground state.", "The gap in r²SCAN is typically 20 to 30% too narrow, by our tests."], "caution": "The crystal's structure or ground state is in some doubt; see the notes after the results.", "structure": {"cell": {"a": 6.478, "b": 19.244, "c": 9.928, "beta": 111.26}, "sites": [["Na", "4a", 0, 0.1211, 0], ["Na", "4a", 0.176, 0.3289, 0.6725], ["Al", "4a", 0.1821, 0.2155, 0.432], ["Al", "4a", 0.2784, 0.0411, 0.6108], ["H", "4a", 0.1068, 0.459, 0.5221], ["H", "4a", 0.3129, 0.4719, 0.6573], ["H", "4a", 0.3568, 0.1368, 0.8958], ["H", "4a", 0.3217, 0.2113, 0.9424], ["H", "4a", 0.5784, 0.4875, 0.352], ["H", "4a", 0.3695, 0.5032, 0.3825], ["Si", "4a", 0.0637, 0.3302, 0.2071], ["Si", "4a", 0.3267, 0.3649, 0.9982], ["Si", "4a", 0.3644, 0.0803, 0.3315], ["O", "4a", 0.0158, 0.0778, 0.5526], ["O", "4a", 0.1228, 0.3979, 0.8605], ["O", "4a", 0.2016, 0.2974, 0.3637], ["O", "4a", 0.3205, 0.1623, 0.9692], ["O", "4a", 0.2254, 0.1503, 0.3248], ["O", "4a", 0.2449, 0.4371, 0.5824], ["O", "4a", 0.2334, 0.3404, 0.1207], ["O", "4a", 0.2661, 0.0414, 0.1783], ["O", "4a", 0.3581, 0.0288, 0.4598], ["O", "4a", 0.4617, 0.0969, 0.735], ["O", "4a", 0.365, 0.2215, 0.6121], ["O", "4a", 0.4248, 0.4727, 0.3253], ["O", "4a", 0.4096, 0.2976, 0.931]], "relaxed_in": "r²SCAN", "starting_structure": "a calculated one from the Materials Project"}, "values": {"bulk_modulus_GPa": 50.2, "shear_modulus_GPa": 27.9, "young_modulus_GPa": 70.6, "poisson_ratio": 0.27, "elastically_stable": true, "elastic_constants_GPa": {"C11": 118, "C12": 36.2, "C13": 31.6, "C22": 87.7, "C23": 38.0, "C33": 56.4, "C44": 45.7, "C55": 28.3, "C66": 25.0, "C15": -5.6, "C25": -5.9, "C35": -0.6, "C46": -6.3}, "density_g_per_cm3": 2.29, "hydrostatic_bulk_modulus_GPa": 47.8, "bulk_modulus_bounds_GPa": [47.8, 52.6], "shear_modulus_bounds_GPa": [25.6, 30.2], "universal_anisotropy_index": 0.99, "bulk_over_shear_modulus": 1.8, "young_moduli_along_x_y_z_GPa": [95.9, 59.1, 37.3], "linear_compressibilities_along_x_y_z_per_TPa": [3.83, 4.51, 12.6], "longitudinal_sound_speed_km_per_s": 6.17, "transverse_sound_speed_km_per_s": 3.49, "mean_sound_speed_km_per_s": 3.88, "debye_temperature_K": 518, "minimum_lattice_thermal_conductivity_W_per_m_K": 1.5}, "measured": ["Measured on Na2Al2Si3O10(H2O)3 (paranatrolite): density 2.2 g/cm³ (calculated from X-ray cell)."], "ground_state": {"method": "r²SCAN", "program": "dft", "energy_above_hull_meV_per_atom": 28, "magnetic_order": "none"}, "notes_on_the_results": {"notes": ["The remaining notes are on the crystal's structure and ground state.", "The crystal's relaxation moved far from the starting structure."]}, "run_times": {"this_property": ["r²SCAN relaxation in a fixed cell for the elastic constants, 7 runs (52 atoms, 45 k-points): from 56 s to 1.8 min (both of those: 6 steps) on 16 vCPUs, summing to 9.0 min.", "r²SCAN relaxation in a fixed cell for the elastic constants, 2 runs (52 atoms, 45 k-points): 5 s (5 steps) and 8 s (7 steps) on one H100 GPU.", "Together these used 2.4 vCPU-hours and 13 s of an H100."]}}